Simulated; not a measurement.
{"formula": "Mg3CdTe4", "space_group": "P-43m", "property": "a dopant's or impurity's charge states, levels and formation energy", "of": {"defect": "S on Te's site"}, "series": ["Guests on Te's site in Mg3CdTe4 (P-43m)", "S on Te's site in different crystals"], "results": {"r²SCAN+rVV10": {"method": {"name": "r²SCAN+rVV10 supercell at one k-point, searched from several starting structures in PBEsol, corrected for its size, and set against HSE06's band edges, with the energies of the states that are stable or nearly so from a larger supercell of 96 atoms", "program": "VASP 6.6.1 for the supercells and the alignment of the band edges, and our DFT code for the host's permittivities, gap in HSE06 and competing phases, with our own scripts for the search, the relaxations and the size correction", "known_error": "As it's run here, against 16 measured levels of s and p elements on a site (12 in Si or Ge), this method was 0.09 eV off on average, or 7% of the gap (34% at worst), where guessing mid-gap is 31% off. That passed our mark. It gave no value for 2 more. The tests of the method as it's run here weren't blind: the calculation, and our rules for which values count, were refined after results on those cases had been seen, though nothing was fitted to them. Formation energies were checked only for 8 interstitial 3d metals in Si, and were 0.43 eV (16%) from measured ones on average, and mostly too low.", "formation_energies": "They are VASP's, all lowered by 0.03 eV, which is our DFT code's difference from it on single points at a charge of 0, each with its own elements. That is because VASP's PAW files here are lighter."}, "values": {"host_band_gap_in_HSE06_eV": 2.75, "stable_charges": [0], "transition_levels": [], "formation_energy_with_fermi_level_at_valence_band_top_eV": {"0": 0.56, "-1": 3.96, "-2": 6.87}, "formation_energy_with_fermi_level_in_mid_gap_eV": 0.56, "growth_for_these_energies": {"favours_the_defect": "most", "chemical_potentials_from_elements_at_0_K_eV": {"S": -1.43, "Te": -0.09}, "in_equilibrium_with": ["solid MgTe from the Materials Project", "solid MgS from the Materials Project"]}}, "bader_charges": {"method": "Bader's partition of r²SCAN+rVV10's density in our DFT code, on VASP's structures and spins, in units of e. They are usually much smaller than formal charges.", "by_the_cell's_charge": {"0": {"guest": -1.52, "atom_that_it_replaces": -1.36, "nearest_neighbours": [{"element": "Mg", "count": 3, "mean_charge": 1.63, "in_the_perfect_crystal": 1.6}, {"element": "Cd", "count": 1, "mean_charge": 0.71, "in_the_perfect_crystal": 0.62}]}}}, "second_code": {"method": "Our DFT code repeated the stable states in r²SCAN+rVV10 as single points on VASP's structures and spins, with its own PAW files and its own energies of the elements. It then searched each for a lower electronic state, with the spin free and the atoms held. The structures, the band edges, any change in a larger supercell and any hydrogen-like estimate are taken from the first calculation, so those aren't checked.", "formation_energy_from_the_elements_in_mid_gap": {"VASP_eV": -0.75, "dft_eV": -0.78, "difference_as_percent": -3.5}, "search_by_charge": {"0": "It found no state more than 0.05 eV lower."}}}, "HSE06": {"method": {"name": "HSE06 supercell at one k-point, with the atoms relaxed from where r²SCAN+rVV10 left them after a search in PBEsol, and corrected for its size, with r²SCAN+rVV10's changes of energy in a larger supercell of 96 atoms", "program": "Our DFT code, after the semilocal runs in VASP 6.6.1, with our own scripts for the search, the relaxations and the size correction", "known_error": "As it's run here, against 18 measured levels of s and p elements on a site (13 in Si or Ge), this method was 0.08 eV off on average, or 9% of the gap (36% at worst), and mostly too high, where guessing mid-gap is 32% off. That passed our mark. The tests of the method as it's run here weren't blind: the calculation, and our rules for which values count, were refined after results on those cases had been seen, though nothing was fitted to them."}, "values": {"host_band_gap_eV": 2.75, "stable_charges": [0], "transition_levels": []}}, "DD-RSH-CAM": {"method": {"name": "DD-RSH-CAM supercell at one k-point, with the atoms relaxed from where r²SCAN+rVV10 left them after a search in PBEsol, and corrected for its size, with r²SCAN+rVV10's changes of energy in a larger supercell of 96 atoms", "program": "Our DFT code, after the semilocal runs in VASP 6.6.1, with our own scripts for the search, the relaxations and the size correction", "known_error": "As it's run here, against 16 measured levels of s and p elements on a site (13 in Si or Ge), this method was 0.10 eV off on average, or 10% of the gap (42% at worst), and mostly too high, where guessing mid-gap is 31% off. That passed our mark. It gave no value for 2 more. The tests of the method as it's run here weren't blind: the calculation, and our rules for which values count, were refined after results on those cases had been seen, though nothing was fitted to them."}, "values": {"host_band_gap_eV": 3.36, "stable_charges": [0], "transition_levels": []}}}, "agreement": "The functionals r²SCAN+rVV10, HSE06 and DD-RSH-CAM agree that this defect stays neutral, with no donor or acceptor level. These results aren't independent: the hybrids start from r²SCAN+rVV10's structures and spins, or from each other's, and try no other charge, and r²SCAN+rVV10 takes HSE06's band edges.", "formation_energy_from_the_elements_in_mid_gap": {"about": "The guest comes from its element at 0 K, and any atom that it replaces returns to its own, so no compound limits their chemical potentials. The Fermi level is in the middle of HSE06's gap, and each method has its own lowest charge there. The elements have r²SCAN's structures and magnetic orders in each method, but for weak moments and moves worth under 0.05 eV, and any change that r²SCAN found in a larger supercell is added in each. Unless it's noted otherwise, the r²SCAN and rev-vdW-DF2 values are VASP's, shifted by our DFT code's difference from it on single points in r²SCAN. The HSE06 value comes from the same code and supercells as its levels, with no dispersion forces. The rev-vdW-DF2 value comes from single points in VASP on r²SCAN's structures and spins, at each charge within 0.5 eV of the lowest in r²SCAN. HSE06's and rev-vdW-DF2's formation energies haven't been checked against measurements.", "r²SCAN+rVV10": {"program": "VASP, shifted towards our DFT code", "charge": 0, "energy_eV": -0.78}, "HSE06": {"program": "our DFT code", "charge": 0, "energy_eV": -0.68, "by_charge_with_fermi_level_at_valence_band_top_eV": {"0": -0.68}}, "rev-vdW-DF2": {"program": "VASP, shifted towards our DFT code", "charge": 0, "energy_eV": -0.91}, "agreement": {"on_the_sign": "they agree", "spread_eV": 0.23, "spread_as_percent_of_the_mean_size": 29}}, "explaining_quantities": {"about": "These are for the first supercell, and the charges that came out stable, except those whose energy is only an estimate. Each functional relaxes from the last one's structure, and stops once it's predicted to gain under 8 meV more (16 in r²SCAN, after its first step), so distances may be a few hundredths of an Å off its own minimum, or still the last one's. One k-point can split bonds that should be equal, by as much as 6% for a soft centre in a narrow gap, and so a splitting of that size doesn't show a real distortion. A guest's move off its site may be false too. Orbitals are Kohn–Sham ones at the supercell's one k-point, which misses the band edges, and count from that functional's own valence-band top with no correction for the cell's charge, so they aren't transition levels. The nearest atoms needn't all be bonded.", "host_band_edges_on_r²SCAN+rVV10's_structure_with_the_mean_potentials_aligned": {"r²SCAN+rVV10": {"valence_band_top_eV": 0.0, "conduction_band_bottom_eV": 2.4}, "HSE06": {"valence_band_top_eV": -0.29, "conduction_band_bottom_eV": 2.46}}, "host_static_permittivity_in_r²SCAN_principal_values": [7.9, 7.9, 7.9], "r²SCAN+rVV10": {"moments_and_shares": "within VASP's atomic spheres", "nearest_atoms_of_the_replaced_atom_Å": {"Mg": [2.78, 2.79, 2.79], "Cd": [2.83]}, "by_charge": {"0": {"no_atom_moved_in_this_functional": true, "nearest_atoms_Å": {"Mg": [2.5, 2.5, 2.5], "Cd": [2.63]}, "guest_off_its_site_Å": 0.0, "largest_move_of_a_host_atom_Å": 0.29, "the_cell's_moment_μB": 0, "highest_filled_orbital": {"eV": -0.24, "percent_on_the_guest": 0}, "lowest_empty_orbital": {"eV": 3.06, "percent_on_the_guest": 5}}}}, "HSE06": {"moments_and_shares": "Hirshfeld's and Voronoi's, in our DFT code", "nearest_atoms_of_the_replaced_atom_Å": {"Mg": [2.78, 2.79, 2.79], "Cd": [2.83]}, "by_charge": {"0": {"no_atom_moved_in_this_functional": true, "nearest_atoms_Å": {"Mg": [2.5, 2.5, 2.5], "Cd": [2.63]}, "guest_off_its_site_Å": 0.0, "largest_move_of_a_host_atom_Å": 0.29, "the_cell's_moment_μB": 0, "highest_filled_orbital": {"eV": -0.26, "percent_on_the_guest": 0}, "lowest_empty_orbital": {"eV": 3.5, "percent_on_the_guest": 5}}}}, "DD-RSH-CAM": {"moments_and_shares": "Hirshfeld's and Voronoi's, in our DFT code", "nearest_atoms_of_the_replaced_atom_Å": {"Mg": [2.78, 2.78, 2.78], "Cd": [2.84]}, "by_charge": {"0": {"no_atom_moved_in_this_functional": true, "nearest_atoms_Å": {"Mg": [2.5, 2.5, 2.5], "Cd": [2.64]}, "guest_off_its_site_Å": 0.0, "largest_move_of_a_host_atom_Å": 0.29, "the_cell's_moment_μB": 0, "highest_filled_orbital": {"eV": -0.26, "percent_on_the_guest": 0}, "lowest_empty_orbital": {"eV": 4.12, "percent_on_the_guest": 5}}}}}, "structure": {"host": {"relaxed_in": "r²SCAN+rVV10", "relaxed_by": "our DFT code", "cell": {"a": 6.458}, "sites": [["Mg", "3c", 0, 0.5, 0.5], ["Cd", "1a", 0, 0, 0], ["Te", "4e", 0.2529, 0.2529, 0.2529]], "starting_structure": "an ordered model of a disordered alloy, made by putting other elements into a structure from the Materials Project or the Crystallography Open Database and relaxing it with the learned potential PET-OMat"}, "defect_in_r²SCAN+rVV10": {"supercell_vectors_Å": [[6.458, -6.458, 6.458], [6.458, -6.458, -6.458], [6.458, 12.917, 0.0]], "the_16_nearest_atoms_from_the_guest_by_charge_Å": {"0": [["Mg", 1.43, 1.43, -1.47], ["Mg", 1.43, -1.47, 1.42], ["Mg", -1.48, 1.44, 1.42], ["Cd", -1.52, -1.52, -1.52], ["Te", -0.02, 3.13, 3.13], ["Te", 3.13, 3.13, -0.01], ["Te", 3.13, -0.02, 3.14], ["Te", 0.01, 3.13, -3.21], ["Te", 0.02, -3.21, 3.12], ["Te", 3.13, 0.01, -3.21], ["Te", -3.21, 0.02, 3.13], ["Te", 3.13, -3.23, 0.02], ["Te", -3.22, 3.15, 0.02], ["Te", 0.0, -3.22, -3.22], ["Te", -3.22, 0.01, -3.22], ["Te", -3.23, -3.22, 0.0]]}}}, "notes": {"on all the methods": ["Charges from +2 to −2 were calculated, in a supercell of 48 atoms whose images lie 11.2 Å apart. There, at one mean-value k-point, away from Γ, VASP relaxed 28 defect structures with PBEsol, and then, with r²SCAN+rVV10, the best at each charge that the defect held. A relaxation stops, often at its first step in the second functional, once it is predicted to gain under 4 meV more in the first or 8 meV in the second (16 after its first step), and that gain is counted. One that runs out of steps may have up to 50 meV left. The size correction (after Kumagai and Oba) uses a static permittivity of 7.9. Of the structures in PBEsol, 4 began from random distortions, at a charge of 0. Where PBEsol left other forms near the best there, the lowest few were relaxed in r²SCAN+rVV10 too. Last, three in PBEsol began from the best structure of a nearby charge. That stage found no clearly lower state that is counted.", "An electron that might trap itself beside it wasn't sought.", "Only the nearest neighbours are listed, so longer bonds may be left out.", "Every value leaves out spin–orbit coupling, which in r²SCAN+rVV10 narrows the host's gap by 0.26 eV (11%).", "The host was relaxed with its symmetry kept. On a coarser k-mesh that both codes took, VASP's gap with the supercell's PAW files differs from our DFT code's in HSE06 by −0.081 eV (−3.0%), and in DD-RSH-CAM by −0.085 eV (−2.5%). The conduction-band bottom is set by our DFT code's gap, so depths below it from VASP's cells would change by as much against VASP's own.", "DD-RSH-CAM's share of exact exchange comes from the electronic permittivity in r²SCAN, and wasn't made self-consistent. Fitted to the screening in the random-phase approximation on r²SCAN's bands, its inverse range is 1.11 Å⁻¹.", "The search can still miss a lower structure. In 91 settled defects of a random sample, twelve further random starting structures at each charge that they held lowered the least energy at some Fermi level by over 0.1 eV in 11, in r²SCAN's first supercell. The median of those falls was 0.4 eV (17% of the gap), and the largest 1.9 eV. Counting unstable charges too, 27 of 424 states fell by over 0.1 eV. This record's values include no such further random structures.", "To scale any error here, 0.1 eV is 3.6% of this crystal's gap in HSE06. The tests and other runs of ours that the methods' notes cite mostly used earlier builds of the programs."], "on r²SCAN+rVV10": ["Aligned by the mean electrostatic potential, HSE06's valence-band top lies 0.29 eV below r²SCAN+rVV10's, and its conduction-band bottom 0.06 eV above r²SCAN+rVV10's, whose gap is 2.40 eV with the supercell's settings. Unless it is said below, a deep level stays put while those edges move, so its depth changes by that edge's shift.", "With r²SCAN+rVV10, VASP also relaxed the states that are stable or nearly so in a larger supercell, of 96 atoms whose images lie 15.8 Å apart, and corrected them likewise. That changed their energies by 0.00 eV at 0. The results include those changes, while the structures are the first cell's. Any other charge takes the change of the nearest one that was repeated. Counting from the valence-band top, the first cell alone gave no level in the gap.", "The defect is neutral at every Fermi level, with no level in the gap.", "At a charge of 0, it has 3 Mg at 2.50 Å and 1 Cd at 2.63 Å, where Te had 3 Mg at 2.79 Å and 1 Cd at 2.83 Å.", "These energies put the crystal 1 meV per atom above its competing phases of other formulas, which is within the functional's error, so it is taken as level with them, which narrows the chemical potentials' range or fixes them.", "With the Fermi level at the valence-band top, the formation energy is 1.60 eV at a charge of +2. By these runs that charge is never stable, and in a larger cell the defect may not keep it.", "HSE06 often makes so wide a gap too narrow, by a few tenths of an eV or, in the widest, by over 2 eV, so levels may lie further from one edge or both than is given, and one just inside the true gap may be missed. The edges' error also passes into the formation energies of charged states, and of those with a shallow or localised carrier.", "The chemical potentials rest on energies at 0 K in r²SCAN+rVV10, by our DFT code, of the elements, the host and any competing phases, each relaxed within its symmetry and searched for lower magnetic states in small cells. Those phases were picked from lists of known and predicted crystals by earlier calculations and learned potentials' estimates, so one may have been missed. Unmeasured cells that seem to be only the host with a little of the guest weren't counted.", "The formation energy depends only on the difference between the two chemical potentials, and other pairs may give the same."], "on HSE06": ["Our DFT code then relaxed the perfect cell and four of the defect's structures in HSE06, on the same lattice but without dispersion forces. The perfect cell's atoms hardly moved. The valence-band top and the gap of 2.75 eV are HSE06's by our DFT code for the crystal's own cell, whose atoms were relaxed likewise, but on a k-mesh and with its symmetry kept. That hardly changed the gap.", "At each structure's end our DFT code searched for a lower electronic state, with the net spin free. The atoms were held in that search, so it can miss a state that is lower only once they have moved. For the states that count it found none more than 0.03 eV lower.", "With r²SCAN+rVV10, VASP also relaxed the states that are stable or nearly so in a larger supercell, of 96 atoms whose images lie 15.8 Å apart, and corrected them likewise. That changed their energies by 0.00 eV at 0. HSE06 wasn't run in that cell, and its energies at those charges are given the same changes. Any other charge takes the change of the nearest one that was repeated.", "The defect is neutral at every Fermi level, with no level found in the gap. No positive state was found to be stable in the gap (though the crossing (+2/0) lies only 0.41 eV inside the valence band). No negative state was found to be stable in the gap.", "Counting from the valence-band top, the study from r²SCAN+rVV10's energies, in the same gap, has no level in the gap.", "At a charge of 0, it has 3 Mg at 2.50 Å and 1 Cd at 2.63 Å, where Te had 3 Mg at 2.79 Å and 1 Cd at 2.83 Å.", "The defect's own relaxation in HSE06 gained 0.01 eV at +2, 0.00 eV at 0, 0.01 eV at −1 and 0.01 eV at −2.", "HSE06 often makes so wide a gap too narrow, by a few tenths of an eV or, in the widest, by over 2 eV, so levels may lie further from one edge or both than is given, and one just inside the true gap may be missed."], "on DD-RSH-CAM": ["Our DFT code then relaxed the perfect cell and four of the defect's structures in DD-RSH-CAM, on the same lattice but without dispersion forces. The perfect cell's atoms moved by up to 0.01 Å, which gained 0.00 eV, and the defect's structures were given the same moves beforehand. The valence-band top and the gap of 3.36 eV are DD-RSH-CAM's by our DFT code for the crystal's own cell, whose atoms were relaxed likewise, but on a k-mesh and with its symmetry kept. That narrowed the gap by 0.01 eV. DD-RSH-CAM's share of exact exchange falls from 100% at short range to 18% at long range, which is the inverse of the crystal's electronic permittivity, and is half way between at 0.4 Å.", "At each structure's end our DFT code searched for a lower electronic state, with the net spin free. The atoms were held in that search, so it can miss a state that is lower only once they have moved. For the states that count it found none more than 0.03 eV lower.", "With r²SCAN+rVV10, VASP also relaxed the states that are stable or nearly so in a larger supercell, of 96 atoms whose images lie 15.8 Å apart, and corrected them likewise. That changed their energies by 0.00 eV at 0. DD-RSH-CAM wasn't run in that cell, and its energies at those charges are given the same changes. Any other charge takes the change of the nearest one that was repeated.", "The defect is neutral at every Fermi level, with no level found in the gap. No positive state was found to be stable in the gap (though the crossing (+2/0) lies only 0.15 eV inside the valence band). No negative state was found to be stable in the gap (though the crossing (0/−2) lies only 0.22 eV inside the conduction band).", "Counting from the valence-band top, the study from r²SCAN+rVV10's energies, in HSE06's gap of 2.8 eV, has no level in the gap.", "At a charge of 0, it has 3 Mg at 2.50 Å and 1 Cd at 2.64 Å, where Te had 3 Mg at 2.78 Å and 1 Cd at 2.84 Å.", "At a charge of +2 it can rearrange, but the best such structure that was found misses being stable by 0.30 eV where it comes nearest: it has 1 Te at 2.46 Å and 3 Mg at 2.55 to 2.63 Å, where Te had 3 Mg at 2.78 Å and 1 Cd at 2.84 Å (of which 1 Cd is now 4.66 Å away), and lies 1.1 Å off the site, and one Te atom has moved 1.1 Å towards the defect's site.", "The defect's own relaxation in DD-RSH-CAM gained 0.01 eV at +2, 0.00 eV at 0, 0.02 eV at −1 and 0.02 eV at −2."]}, "run_times": ["HSE06 single point, with a search for lower states, in our DFT code (48 atoms): 160 s on 8 vCPUs (AMD EPYC).", "HSE06 relaxation, with a search for lower states, in our DFT code, 5 runs (48 atoms): 78 to 674 s each on 8 vCPUs (AMD EPYC, Intel Xeon).", "HSE06 band edges of the host in our DFT code (8 atoms): 6 s on 16 vCPUs (AMD EPYC).", "HSE06 relaxation of the host's own cell in our DFT code (8 atoms): 12 s on 8 vCPUs (Intel Xeon).", "HSE06 band edges of the host in our DFT code (8 atoms): 13 s on 8 vCPUs (Intel Xeon).", "DD-RSH-CAM single point, with a search for lower states, in our DFT code (48 atoms): 216 s on 8 vCPUs (AMD EPYC).", "DD-RSH-CAM relaxation, with a search for lower states, in our DFT code, 5 runs (48 atoms): 153 to 1,038 s each on 8 vCPUs (AMD EPYC, Intel Xeon).", "DD-RSH-CAM band edges of the host in our DFT code (8 atoms): 9 s on 16 vCPUs (AMD EPYC).", "DD-RSH-CAM relaxation of the host's own cell in our DFT code (8 atoms): 51 s on 8 vCPUs (Intel Xeon).", "DD-RSH-CAM band edges of the host in our DFT code (8 atoms): 52 s on 8 vCPUs (Intel Xeon).", "HSE06 single point of a reference in our DFT code, 2 runs (3 to 32 atoms): 22 to 44 s each on 8 vCPUs (AMD EPYC).", "r²SCAN+rVV10 single point, with a search for lower states, in our DFT code, 2 runs (48 atoms): 75 to 113 s each on 8 vCPUs (Intel Xeon).", "r²SCAN+rVV10 single point of a reference in our DFT code, 2 runs (3 to 32 atoms): 6 to 12 s each on 8 vCPUs (AMD EPYC)."]}